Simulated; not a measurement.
{"formula": "Co2Sc2O7", "space_group": "I4_1/a", "property": "orbital make-up of the electronic states", "method": {"name": "r²SCAN+U (U = 2.3 eV on Co), with Löwdin's projections of the states", "program": "our DFT code", "known_error": "In our tests on eleven compounds of Cr to Ni, VASP's U, which acts on other orbitals than our DFT code's, gave the d states 1 to 9 points more of the valence edge, in one made the lowest empty state another band's, and moved the d states' centre up by up to 0.4 eV and the anion's p down by up to 0.6 in the five where those were compared, while another choice of orbitals often changes a share by 10 to 60% of itself."}, "notes": ["Our DFT code projects the states on free atoms' orbitals, made orthogonal by Löwdin's method, and our own script averages over energy, so counts and shares are approximate.", "A shell's centre is the mean energy of the middle 80% of its filled states, over all its element's atoms, and its marks are the means around their 10% and 90% points. Its count includes its share of the bonds, so a formally empty shell has one too.", "What a shell has below the lowest energy that is counted, as in the 2s bands of N, O and F, is left out, so its count can be short.", "Energies are from the valence-band top, and states are counted down to −12 eV. A shell may have gaps between its marks, so its centre is a mean and needn't be a level. Weight in a distant band can pull a mark far out, and the centre too.", "The U lowers the filled states of the shell that it acts on and raises the empty ones, so these figures depend on its size.", "The shares of the highest filled and the lowest empty state are means over any states that are degenerate with them. Those within 0.3 eV can differ, since a flatter band nearby can outweigh that state.", "The rest of the states lies in shells that aren't named, such as most elements' outer s, or in no orbital, as between the atoms. Most metals' empty p shells aren't projected on, so their neighbours' counts and shares take in part of that weight.", "The d shell of Sc is wide enough to take in part of the neighbours' states, so its weight in the filled states can be too high.", "The remaining notes are on the crystal's structure and ground state.", "In our tests on oxides, the gap in r²SCAN with a U missed measured ones by 0.5 eV on average, and was about as often too wide as too narrow.", "r²SCAN+U can choose the wrong magnetic order, or give one to a crystal that really has none.", "With a U, an order of the d orbitals can distort a crystal far more than it really does."], "caution": "The crystal's structure or ground state is in some doubt; see the notes after the results.", "structure": {"origin_choice": 2, "cell": {"a": 6.701, "c": 9.494}, "sites": [["Co", "8c", 0, 0, 0], ["Sc", "8d", 0, 0, 0.5], ["O", "4b", 0, 0.25, 0.625], ["O", "8e", 0, 0.25, 0.3335], ["O", "16f", 0.2087, 0.0404, 0.1281]], "relaxed_in": "r²SCAN+U (U = 2.3 eV on Co)", "starting_structure": "a guess, made by putting other elements into another crystal's structure, and relaxing or resizing it with learned potentials"}, "values": {"filled_shells": {"Co 3d": {"electrons_per_atom": 6.9, "centre_eV": -3.36, "lower_mark_eV": -5.9, "upper_mark_eV": -0.8}, "Sc 3d": {"electrons_per_atom": 1.1, "centre_eV": -3.03, "lower_mark_eV": -5.1, "upper_mark_eV": -0.9}, "O 2p": {"electrons_per_atom": 4.9, "centre_eV": -2.81, "lower_mark_eV": -5.5, "upper_mark_eV": -0.6}}, "shares_within_0.3_eV_of_the_valence_band_top_percent": {"O 2p": 82, "Co 3d": 14, "Sc 3d": 3, "the rest": 1}, "shares_within_0.3_eV_of_the_conduction_band_bottom_percent": {"Co 3d": 64, "O 2p": 25, "Sc 3d": 5, "the rest": 5}, "shares_of_the_highest_filled_state_percent": {"O 2p": 93, "Co 3d": 4, "Sc 3d": 2, "the rest": 1}, "shares_of_the_lowest_empty_state_percent": {"Co 3d": 63, "O 2p": 21, "Sc 3d": 8, "the rest": 7}}, "ground_state": {"method": "r²SCAN+U", "program": "our DFT code", "energy_above_hull_meV_per_atom": 67, "magnetic_order": "antiferromagnetic"}, "notes_on_the_results": {"notes": ["The remaining notes are on the crystal's structure and ground state.", "The crystal's structure is within 0.1 Å of space group Fd-3m.", "The crystal's relaxation began in space group Fd-3m with 22 atoms in the primitive cell, and didn't keep that symmetry.", "The electrons with a U may settle in several states, and this is the lowest that a search found in this cell."]}, "run_times": {"this_property": ["Our DFT code, r²SCAN+U single point with density of states (22 atoms, 6×6×6 k-mesh, 12×12×12 k-mesh for the density of states, spin-polarised): 5.1 min on 16 vCPUs (AMD EPYC)."]}}